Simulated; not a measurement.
{"material": "amorphous SiO₂/largely crystalline HfO₂ with an oxide layer of 75% Yb and 25% Ba", "family": "dipole layers between amorphous silica and largely crystalline hafnia", "design": {"dopant": "Ba", "codopant": "Yb", "share": 75}, "added_cations_1e14_per_cm2": {"Ba": 1.81, "Yb": 5.44}, "method": "Learned potentials made this structure. NEP89 quenched the two films, and PET-MAD relaxed them, and then, with every mass set to 25 u, melted the middle of the stack at 5000 K, held it at 3200 K for 4.5 ps, cooled it to 1400 K in 9 ps and then to 100 K, and relaxed it. r²SCAN in VASP at 420 eV (PAW, Γ point, dipole correction) then relaxed it for up to 12 steps, towards 0.12 eV/Å. Atoms tagged 0 stayed where the potentials put them, and those tagged 2 moved as one body. A threshold shift is the vacuum step of a blank, which is the same stack with a layer of HfO₂, less this stack's. The learned potential is poor for open 4f shells, so it melted Lu in place of Yb, and only the DFT relaxation tells the two apart. There Yb is trivalent, with its 4f electrons held in the core, so their levels are left out of the gap. Our DFT code has no PAW file of Eu, Gd or Yb with 4f in the core, so VASP calculated these cells. The undoped ones are our DFT code's.", "check_against_measurements": "This method missed its check: for six elements, differences between mean shifts were 0.32 V off, where 0.25 was allowed and predicting no change gives 0.44. That supports a large change's direction, and not its size. The other quantities are unchecked. No measured shift was compared for Ba. No measured shift was compared for Yb.", "limits": "There is no silicon channel, gate metal or fixed charge, and the layer was put at the interface by hand. The potentials have no explicit long-range electrostatics. PET-MAD's energies favour large dipoles more than r²SCAN's do, so it probably exaggerates differences between layers. The slab's free faces can set its gap. The melt's height is fixed by an assumed volume for each oxide, which the added thickness mostly repeats.", "note": "This is one small glass. Its step scatters from glass to glass by 0.6 to 1.2 V, depending on the layer, so only the mean of many is a prediction. A state's shares are of its weight inside VASP's PAW spheres, and another division would give other shares.", "zero_of_the_shifts": "The blank only adds HfO₂ to HfO₂, which should shift nothing, yet its vacuum step lies 0.26 ± 0.05 V from that of the stack with no layer, for an unknown cause. So the zero of these shifts is unsure by about that much, and those from the blank were mostly more negative than the measured ones.", "threshold_shift_of_all_cells_V": {"mean": -0.688, "standard_error": 0.084, "cells": 128, "mean_from_the_stack_with_no_layer": -0.423}, "r2SCAN": {"vacuum_step_hafnia_less_silica_eV": -1.384, "slab_gap_eV": 3.968, "highest_filled_state_shares": {"Si": 0.0, "O": 0.89, "Hf": 0.08, "Yb": 0.0, "Ba": 0.02}, "lowest_empty_state_shares": {"Si": 0.0, "O": 0.14, "Hf": 0.85, "Yb": 0.01, "Ba": 0.0}, "threshold_shift_V": -0.708, "largest_force_left_eV_per_angstrom": 0.109, "dopants": {"Ba": {"effective_coordination_number": 5.78, "oxygen_bond_angstrom": 2.723, "share_of_its_oxygens_on_Si": 0.36, "share_of_its_oxygens_on_Hf": 0.73}, "Yb": {"effective_coordination_number": 4.73, "oxygen_bond_angstrom": 2.18, "share_of_its_oxygens_on_Si": 0.75, "share_of_its_oxygens_on_Hf": 0.29}}, "Si_O_Si_bridges": 38, "oxygens_on_one_Si": 20, "O_O_bonds": 0}, "structure_from_the_learned_potentials": {"cell_angstrom": [10.5, 10.5, 29.0], "elements": "Si O Si Si Si O O O O Si O O Si O O O O O Si O O Si O O Si Si O Si O Si O O O O Si O O Si O Si O O O Si Si O Si Si Si O Si O O O Si O O O O O O O O Si O O O O O Si O O O Hf Hf Hf Hf Hf Hf O Hf O Hf O O O O O Hf Hf O O O O Hf O O O Hf O O O O O Hf O O O O Hf Hf Hf Hf O O O O O O O O Hf O Hf O O O Hf O O O O Hf O O O O Hf O Hf O O Hf O O Yb O O Yb Yb Yb O Yb O O O O Ba Yb O O Ba O", "tags": "1111011000111011111000110010011000100100011110010011110001100100001101111212212111112121222112222111121212112122121122111121122111221122222212221111111111111111111", "positions_angstrom": [[6.664, 9.105, 11.338], [8.868, 6.564, 12.762], [7.179, 6.661, 13.11], [2.67, 7.874, 9.142], [8.864, 7.868, 6.199], [8.478, 2.3, 12.173], [1.334, 5.395, 11.053], [5.533, 2.681, 6.536], [7.373, 4.471, 5.896], [2.384, 2.802, 8.752], [10.003, 8.485, 14.346], [8.701, 3.918, 10.286], [3.636, 1.593, 13.949], [10.433, 10.126, 8.427], [3.413, 9.29, 8.946], [8.664, 1.312, 9.6], [5.864, 8.337, 8.435], [3.221, 1.661, 9.5], [7.281, 7.651, 8.95], [9.747, 3.645, 5.247], [7.304, 3.575, 8.34], [9.928, 2.061, 5.627], [4.315, 1.291, 15.359], [0.402, 8.592, 17.191], [4.35, 5.27, 8.656], [6.373, 3.944, 7.046], [2.258, 7.792, 10.711], [0.784, 9.171, 7.415], [3.167, 4.187, 8.537], [0.756, 2.277, 13.602], [1.082, 7.28, 12.9], [6.188, 0.344, 5.517], [8.029, 0.079, 7.363], [1.421, 7.861, 8.1], [2.124, 6.59, 11.808], [2.064, 2.247, 7.288], [4.922, 0.519, 7.87], [7.983, 2.405, 10.611], [10.311, 8.581, 6.278], [8.949, 4.845, 6.029], [3.718, 6.763, 8.735], [3.468, 6.112, 12.508], [6.364, 7.674, 12.103], [8.364, 4.696, 8.878], [4.969, 9.654, 8.803], [1.906, 10.106, 6.732], [2.13, 1.106, 6.155], [1.534, 3.784, 11.138], [5.07, 1.144, 6.37], [5.334, 5.141, 7.387], [0.521, 10.128, 16.697], [1.617, 10.256, 15.526], [5.438, 9.907, 10.405], [7.593, 6.079, 9.314], [7.746, 10.481, 5.757], [3.649, 1.097, 5.571], [9.071, 6.394, 5.524], [5.131, 5.016, 10.018], [6.365, 2.271, 10.854], [9.815, 1.931, 7.256], [0.899, 1.515, 5.156], [7.037, 10.184, 12.406], [9.45, 4.824, 7.586], [9.256, 0.728, 8.195], [8.181, 7.773, 7.684], [7.981, 8.925, 5.317], [2.286, 2.485, 14.104], [0.511, 3.403, 12.381], [8.751, 1.072, 5.04], [10.146, 7.038, 13.728], [7.714, 8.607, 10.188], [1.088, 3.148, 9.712], [5.436, 9.336, 19.996], [7.148, 9.264, 23.531], [3.851, 0.058, 19.845], [8.898, 6.68, 22.432], [5.396, 1.428, 22.43], [5.145, 7.891, 18.535], [5.396, 6.678, 22.433], [8.348, 4.078, 19.53], [7.16, 5.822, 19.615], [8.629, 1.422, 20.311], [8.388, 2.0, 16.107], [9.179, 3.571, 17.019], [1.895, 0.059, 23.901], [10.216, 2.906, 14.706], [0.151, 5.271, 21.953], [1.838, 6.17, 20.252], [0.147, 9.267, 23.532], [1.896, 6.678, 22.437], [0.143, 0.021, 21.948], [1.997, 1.012, 20.298], [5.414, 9.16, 17.003], [3.645, 0.016, 21.946], [0.147, 4.014, 23.534], [7.148, 2.541, 22.142], [1.894, 2.865, 23.957], [5.72, 4.179, 19.559], [10.303, 4.799, 19.81], [1.85, 3.495, 16.694], [9.034, 6.367, 20.316], [8.898, 8.116, 23.959], [0.389, 0.832, 13.075], [5.396, 0.057, 23.902], [6.909, 2.545, 19.335], [0.148, 7.797, 22.142], [3.887, 1.125, 18.094], [7.269, 8.003, 19.066], [8.895, 0.057, 23.906], [3.796, 5.208, 19.827], [8.898, 1.429, 22.431], [3.647, 9.264, 23.53], [7.492, 9.808, 19.908], [1.896, 8.118, 23.96], [3.614, 6.389, 18.158], [5.336, 6.604, 20.326], [7.149, 0.014, 21.946], [3.646, 7.79, 22.144], [3.023, 3.518, 19.443], [9.488, 9.561, 19.553], [0.968, 0.561, 17.992], [5.52, 0.638, 16.825], [0.146, 2.549, 22.139], [2.137, 2.322, 18.244], [3.038, 3.35, 11.508], [7.148, 7.791, 22.143], [8.894, 5.307, 23.903], [0.206, 4.468, 16.323], [7.101, 0.473, 18.345], [0.311, 5.625, 18.003], [5.397, 2.865, 23.956], [3.643, 5.264, 21.95], [10.482, 0.706, 19.82], [5.478, 1.438, 20.339], [7.144, 5.265, 21.948], [3.646, 2.542, 22.142], [5.395, 5.306, 23.906], [3.645, 4.013, 23.533], [8.898, 2.865, 23.959], [1.894, 1.43, 22.428], [6.621, 2.577, 17.262], [5.397, 8.116, 23.957], [7.147, 4.013, 23.531], [1.896, 5.308, 23.913], [6.373, 6.207, 17.778], [1.327, 9.634, 13.631], [9.585, 0.352, 16.308], [6.793, 5.099, 12.765], [8.889, 4.14, 13.168], [4.35, 1.375, 11.115], [6.831, 1.506, 13.355], [4.842, 2.44, 13.127], [1.684, 7.433, 18.485], [3.322, 0.349, 12.928], [7.631, 3.138, 14.599], [7.0, 6.895, 14.667], [0.369, 2.869, 19.265], [5.727, 4.797, 15.938], [4.802, 4.588, 11.939], [3.171, 8.875, 18.976], [10.263, 5.695, 14.675], [8.11, 8.482, 16.419], [7.0, 0.623, 15.366]]}, "structure_after_r2SCAN": {"cell_angstrom": [10.5, 10.5, 29.0], "elements": "Si O Si Si Si O O O O Si O O Si O O O O O Si O O Si O O Si Si O Si O Si O O O O Si O O Si O Si O O O Si Si O Si Si Si O Si O O O Si O O O O O O O O Si O O O O O Si O O O Hf Hf Hf Hf Hf Hf O Hf O Hf O O O O O Hf Hf O O O O Hf O O O Hf O O O O O Hf O O O O Hf Hf Hf Hf O O O O O O O O Hf O Hf O O O Hf O O O O Hf O O O O Hf O Hf O O Hf O O Yb O O Yb Yb Yb O Yb O O O O Ba Yb O O Ba O", "tags": "1111011000111011111000110010011000100100011110010011110001100100001101111212212111112121222112222111121212112122121122111121122111221122222212221111111111111111111", "positions_angstrom": [[6.736, 9.272, 11.335], [9.075, 6.763, 12.818], [7.382, 6.872, 13.156], [2.689, 7.896, 9.118], [8.864, 7.868, 6.199], [8.557, 2.423, 12.184], [1.469, 5.507, 11.048], [5.533, 2.681, 6.536], [7.373, 4.471, 5.896], [2.384, 2.802, 8.752], [10.26, 8.73, 14.362], [8.774, 3.958, 10.262], [3.885, 1.814, 13.979], [10.433, 10.126, 8.427], [3.435, 9.298, 8.9], [8.713, 1.331, 9.612], [5.881, 8.349, 8.482], [3.223, 1.666, 9.515], [7.315, 7.693, 8.98], [9.747, 3.645, 5.247], [7.304, 3.575, 8.34], [9.928, 2.061, 5.627], [4.758, 1.548, 15.302], [0.848, 9.06, 17.321], [4.35, 5.27, 8.656], [6.373, 3.944, 7.046], [2.326, 7.897, 10.7], [0.784, 9.171, 7.415], [3.167, 4.187, 8.537], [0.991, 2.514, 13.706], [1.271, 7.409, 12.934], [6.188, 0.344, 5.517], [8.029, 0.079, 7.363], [1.421, 7.861, 8.1], [2.255, 6.708, 11.809], [2.064, 2.247, 7.288], [4.922, 0.519, 7.87], [8.061, 2.456, 10.614], [10.311, 8.581, 6.278], [8.949, 4.845, 6.029], [3.718, 6.763, 8.735], [3.625, 6.248, 12.474], [6.514, 7.876, 12.183], [8.365, 4.719, 8.872], [4.983, 9.674, 8.816], [1.906, 10.106, 6.732], [2.13, 1.106, 6.155], [1.672, 3.895, 11.141], [5.07, 1.144, 6.37], [5.334, 5.141, 7.387], [0.95, 10.57, 16.761], [2.0, 10.573, 15.534], [5.458, 9.978, 10.406], [7.633, 6.117, 9.347], [7.746, 10.481, 5.757], [3.649, 1.097, 5.571], [9.071, 6.394, 5.524], [5.164, 5.049, 10.006], [6.448, 2.383, 10.795], [9.815, 1.931, 7.256], [0.899, 1.515, 5.156], [7.066, 10.43, 12.347], [9.45, 4.824, 7.586], [9.256, 0.728, 8.195], [8.181, 7.773, 7.684], [7.981, 8.925, 5.317], [2.536, 2.698, 14.186], [0.688, 3.569, 12.44], [8.751, 1.072, 5.04], [10.354, 7.253, 13.784], [7.759, 8.712, 10.175], [1.142, 3.203, 9.767], [5.937, 9.922, 20.043], [7.679, 9.858, 23.55], [4.344, 0.602, 19.879], [9.429, 7.274, 22.451], [5.927, 2.022, 22.448], [5.654, 8.438, 18.627], [5.927, 7.271, 22.452], [8.862, 4.664, 19.554], [7.695, 6.398, 19.664], [9.14, 2.014, 20.322], [8.801, 2.357, 16.092], [9.542, 3.855, 17.143], [2.426, 0.653, 23.919], [10.467, 3.18, 14.799], [0.682, 5.865, 21.972], [2.367, 6.705, 20.272], [0.678, 9.86, 23.551], [2.427, 7.272, 22.455], [0.674, 0.614, 21.967], [2.514, 1.599, 20.304], [5.875, 9.66, 17.088], [4.176, 0.609, 21.964], [0.678, 4.608, 23.553], [7.679, 3.135, 22.161], [2.425, 3.458, 23.976], [6.257, 4.753, 19.56], [10.8, 5.354, 19.858], [2.207, 3.918, 16.672], [9.568, 6.941, 20.351], [9.429, 8.709, 23.978], [0.611, 1.058, 13.207], [5.927, 0.65, 23.921], [7.428, 3.109, 19.3], [0.679, 8.391, 22.16], [4.326, 1.614, 18.104], [7.764, 8.579, 19.144], [9.426, 0.651, 23.925], [4.337, 5.746, 19.869], [9.429, 2.023, 22.45], [4.178, 9.858, 23.549], [7.985, 10.401, 19.936], [2.428, 8.712, 23.979], [4.168, 6.918, 18.206], [5.854, 7.156, 20.368], [7.68, 0.608, 21.965], [4.177, 8.384, 22.163], [3.617, 4.107, 19.265], [9.969, 10.135, 19.659], [1.404, 1.085, 18.001], [5.948, 1.116, 16.876], [0.677, 3.142, 22.158], [2.599, 2.843, 18.264], [3.186, 3.474, 11.491], [7.679, 8.385, 22.162], [9.425, 5.9, 23.922], [0.515, 4.832, 16.424], [7.625, 1.021, 18.336], [0.757, 6.077, 18.019], [5.928, 3.458, 23.975], [4.174, 5.857, 21.969], [10.979, 1.26, 19.856], [6.022, 2.018, 20.343], [7.675, 5.859, 21.967], [4.177, 3.135, 22.161], [5.926, 5.9, 23.925], [4.176, 4.607, 23.552], [9.429, 3.459, 23.978], [2.425, 2.024, 22.447], [6.957, 3.04, 17.259], [5.928, 8.71, 23.975], [7.678, 4.606, 23.55], [2.428, 5.901, 23.932], [6.917, 6.79, 17.831], [1.583, 9.859, 13.682], [10.01, 0.735, 16.33], [6.972, 5.325, 12.788], [9.041, 4.298, 13.091], [4.465, 1.533, 11.088], [6.976, 1.679, 13.482], [5.027, 2.656, 13.077], [2.215, 7.913, 18.495], [3.53, 0.551, 12.99], [7.89, 3.386, 14.588], [7.254, 7.166, 14.712], [0.901, 3.438, 19.311], [6.047, 5.281, 16.138], [4.976, 4.718, 11.967], [3.654, 9.397, 19.075], [10.487, 5.986, 14.81], [8.498, 8.876, 16.447], [7.427, 0.93, 15.455]]}, "run_times": ["melt and quench of 2 cells with the learned potential PET-MAD, 64 runs (163 atoms): 3,443 to 9,035 s each on 4 vCPUs (AMD EPYC, Intel Xeon).", "r²SCAN relaxation in VASP, 128 runs (163 atoms): 1,469 to 5,126 s each on 16 vCPUs (AMD EPYC, Intel Xeon).", "HSE06 single point in VASP, 4 runs (163 atoms): 1,320 to 2,649 s each on 16 vCPUs (AMD EPYC, Intel Xeon)."]}